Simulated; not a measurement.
{"formula": "BaBi2O4", "space_group": "R-3m", "property": "one free layer's structure and bands, and the energy to peel it off the crystal", "method": {"name": "r²SCAN+rVV10, with HSE06 for the gap that is marked so", "program": "dft", "known_error": "In our tests its exfoliation energies lay within the wide scatter of measurements for three crystals and 35% under the one measurement for a fourth, the gaps of 11 monolayers were on average a fifth narrower than tunnelling spectra give on a substrate (which itself narrows them), and the ionisation energies of three dichalcogenides were within 0.15 eV of the usual values on a substrate, so that with the narrow gaps their affinities came out 0.4 to 0.6 eV too large, while wide-gap BN's ionisation energy was 1.5 eV too small. Those tests were all without HSE06."}, "notes": ["The layer's other figures leave out spin–orbit coupling.", "The layer was relaxed with about 14 Å of vacuum between its images, keeping its symmetry, and wasn't tested for distortions or unstable vibrations. Its cell is converged to about 0.3% by its stress, with any steps made between relaxations in fixed cells.", "The space group and the ground state are the bulk crystal's, as are the sizes of the errors in the later notes, though their warnings about the method hold for the layer too.", "The remaining notes are on the crystal's structure and ground state.", "Without spin–orbit coupling, a wide gap in r²SCAN+rVV10 of an oxide of Bi is typically within about 10% of the measured edge of absorption."], "caution": "Some of these results are doubtful; see the notes after them.", "values": {"exfoliation_energy_meV_per_Å2": 19.9, "exfoliation_energy_meV_per_atom": 40, "layer_band_gap_eV": 3.24, "layer_gap_is_direct": false, "layer_least_direct_gap_eV": 3.49, "layer_valence_top_at": "K", "layer_conduction_bottom_at": "a point 0.9 of the way from Γ to M", "layer_band_gap_hse06_eV": 3.81, "layer_band_gap_with_spin_orbit_eV": 2.94, "layer_ionisation_energy_eV": 4.77, "layer_electron_affinity_eV": 1.53, "layer_magnetic_order": "none", "layer_thickness_between_outermost_nuclei_Å": 6.61, "layer_strain_when_freed_percent": -0.3, "layer_spacing_in_the_crystal_Å": 10.1, "shortest_contact_between_layers_Å": 3.48}, "structure": {"free_layer": {"layer_group_in_its_standard_setting": "p-3m1", "cell": {"a": 4.011, "b": 4.011, "gamma": 120.0}, "columns": ["element", "x", "y", "height_Å"], "atoms": [["Ba", 0.0, 0.0, 0.0], ["Bi", 0.3333, 0.6667, -3.307], ["Bi", 0.6667, 0.3333, 3.307], ["O", 0.0, 0.0, -3.278], ["O", 0.3333, 0.6667, -1.299], ["O", 0.6667, 0.3333, 1.299], ["O", 0.0, 0.0, 3.278]], "relaxed_in": "r²SCAN+rVV10"}, "bulk_crystal": {"cell": {"a": 4.024, "c": 30.299}, "sites": [["Ba", "3a", 0, 0, 0], ["Bi", "6c", 0, 0, 0.2242], ["O", "6c", 0, 0, 0.1093], ["O", "6c", 0, 0, 0.2907]], "relaxed_in": "r²SCAN+rVV10", "starting_structure": "a calculated one from the Alexandria database"}}, "ground_state": {"method": "r²SCAN+rVV10", "program": "dft", "energy_above_hull_meV_per_atom": 96, "magnetic_order": "none"}, "notes_on_the_results": {"notes": ["Where the edges lie is less sure than the gap, since other valleys may come close.", "In HSE06, by the DFT code, at the same positions and without spin–orbit coupling, the layer's gap is 3.81 eV, indirect by 0.43 eV. The crystal's gap in HSE06 is 3.16 eV.", "In the DFT code's r²SCAN+rVV10, the layer's gap is 2.94 eV with spin–orbit coupling and 3.24 eV without.", "The shortest contact between the crystal's layers is Bi–O, which may be partly a chemical bond, unlike those in the van der Waals crystals of our tests.", "The remaining notes are on the crystal's structure and ground state.", "The crystal lies 96 meV per atom above another structure of this formula, one built by analogy with a form of SrBi₂O₄, in space group C2/m."]}, "run_times": {"this_property": ["r²SCAN+rVV10 single point, 8 runs (7 atoms): from 6 s (36 k-points, cell with vacuum) to 9 s (108 k-points) on 4 vCPUs (AMD EPYC), summing to 57 s.", "r²SCAN+rVV10 relaxation in a fixed cell, 3 runs (7 atoms, 36 k-points, cell with vacuum, 5 steps): 8 to 10 s each on 4 vCPUs (AMD EPYC), summing to 27 s.", "r²SCAN+rVV10 single point with band energies, 4 runs (7 atoms, 36 k-points, cell with vacuum): from 9 s (bands at 27 k-points) to 20 s (bands at 33 k-points) on 4 vCPUs (AMD EPYC), summing to 48 s.", "HSE06 single point with band energies, 2 runs (7 atoms): 12 s (25 k-points, bands at 4 k-points, cell with vacuum) and 14 s (100 k-points, bands at 1 k-point) on 16 vCPUs (AMD EPYC).", "r²SCAN+rVV10+SOC single point with band energies, 2 runs (7 atoms, 25 k-points, cell with vacuum): 9 s (bands at 12 k-points) and 22 s (with a search for the band edges over many further k-points) on 16 vCPUs (AMD EPYC).", "Together these used 24 vCPU-minutes."]}}